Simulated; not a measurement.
{"material": "amorphous SiO₂/largely crystalline HfO₂ with an oxide layer of 50% Sc and 50% Tc", "family": "dipole layers between amorphous silica and largely crystalline hafnia", "design": {"dopant": "Sc", "codopant": "Tc", "share": 50}, "added_cations_1e14_per_cm2": {"Sc": 3.63, "Tc": 3.63}, "method": "Learned potentials made this structure. NEP89 quenched the two films, and PET-MAD relaxed them, and then, with every mass set to 25 u, melted the middle of the stack at 5000 K, held it at 3200 K for 4.5 ps, cooled it to 1400 K in 9 ps and then to 100 K, and relaxed it. r²SCAN at 500 eV (PAW, Γ point, dipole correction) then relaxed it for up to 12 steps, towards 0.12 eV/Å. Atoms tagged 0 stayed where the potentials put them, and those tagged 2 moved as one body. The undoped stacks' and crystalline oxides' values were calculated beforehand in the DFT code, with the same PAW files. A threshold shift is the vacuum step of a blank, which is the same stack with a layer of HfO₂, less this stack's. In trials with Tc alone, no chain of bonds joined the silica to the hafnia in 8 of 11 cells. The shift of such a cell is that of two separate faces with the oxide between them, and not of a bonded gate stack.", "check_against_measurements": "This method missed its check: for six elements, differences between mean shifts were 0.32 V off, where 0.25 was allowed and predicting no change gives 0.44. That supports a large change's direction, and not its size. The other quantities are unchecked. Measured with Sc alone, in other stacks: −0.05 V for a whole film of its oxide, with fixed charge taken out (Adachi et al., ECS Transactions 11(4), 157, 2007). No measured shift was compared for Tc.", "limits": "There is no silicon channel, gate metal or fixed charge, and the layer was put at the interface by hand. The potentials have no explicit long-range electrostatics. PET-MAD's energies favour large dipoles more than r²SCAN's do, so it probably exaggerates differences between layers. The slab's free faces can set its gap. The melt's height is fixed by an assumed volume for each oxide, which the added thickness mostly repeats.", "note": "This is one small glass. Its step scatters from glass to glass by 0.6 to 1.2 V, depending on the layer, so only the mean of many is a prediction. A state's shares are as the DFT code divides it among the atoms, and another division would give other shares.", "zero_of_the_shifts": "The blank only adds HfO₂ to HfO₂, which should shift nothing, yet its vacuum step lies 0.26 ± 0.05 V from that of the stack with no layer, for an unknown cause. So the zero of these shifts is unsure by about that much, and those from the blank were mostly more negative than the measured ones. This layer's mean shift is negative from the blank and positive from the stack with no layer, so the calculation doesn't show which way it moves a threshold.", "threshold_shift_of_all_cells_V": {"mean": -0.241, "standard_error": 0.084, "cells": 105, "mean_from_the_stack_with_no_layer": 0.039}, "r2SCAN": {"vacuum_step_hafnia_less_silica_eV": -2.536, "slab_gap_eV": 0.745, "highest_filled_state_shares": {"O": 0.95, "Si": 0.03, "Hf": 0.0, "Sc": 0.01, "Tc": 0.0}, "lowest_empty_state_shares": {"O": 0.45, "Si": 0.0, "Hf": 0.03, "Sc": 0.01, "Tc": 0.51}, "threshold_shift_V": 1.016, "largest_force_left_eV_per_angstrom": 0.081, "dopants": {"Sc": {"effective_coordination_number": 5.0, "oxygen_bond_angstrom": 2.062, "share_of_its_oxygens_on_Si": 0.14, "share_of_its_oxygens_on_Hf": 0.73}, "Tc": {"effective_coordination_number": 4.31, "oxygen_bond_angstrom": 1.764, "share_of_its_oxygens_on_Si": 0.0, "share_of_its_oxygens_on_Hf": 0.58}}, "Si_O_Si_bridges": 46, "oxygens_on_one_Si": 4, "O_O_bonds": 0}, "structure_from_the_learned_potentials": {"cell_angstrom": [10.5, 10.5, 31.0], "elements": "O Si O Si O O O Si O O Si Si O O Si Si O Si O Si O O O O O O Si O O Si Si O Si O O O O O O O O O Si O Si Si Si Si O O O O O O O O Si Si O O O O Si Si O O Si O O O O Si O O Hf O Hf O O O O O O O Hf Hf O Hf O O O O O O O O O O O Hf O Hf O O O Hf Hf O Hf O Hf O O O O Hf O O O O O Hf Hf Hf O Hf O Hf O O O O O Hf Hf O Hf Hf Hf O Hf O Hf O O O O O O Sc Sc O O O Tc O O O O O O O O O Tc O Tc Sc Tc O Sc O", "tags": "1001101011100111000101100011100111001000000110010111100010001011001111101211211111111112221221112222222121112221222121212221111122212112222111221111111111111111111111111111", "positions_angstrom": [[5.592, 1.3, 12.456], [8.084, 5.656, 6.822], [2.458, 1.23, 8.018], [1.974, 0.828, 12.148], [4.016, 6.1, 10.143], [4.621, 7.228, 5.727], [2.499, 3.148, 10.03], [8.967, 0.831, 7.406], [3.868, 7.251, 12.47], [5.626, 8.178, 10.637], [3.056, 3.506, 11.502], [7.81, 8.662, 7.023], [7.625, 8.585, 8.656], [8.257, 6.823, 10.733], [3.036, 6.366, 11.424], [6.588, 9.177, 9.802], [8.011, 5.58, 8.45], [2.859, 3.557, 5.989], [8.404, 7.239, 6.495], [7.988, 6.798, 12.346], [5.014, 1.647, 7.464], [8.526, 8.23, 12.869], [9.743, 3.022, 12.839], [6.356, 9.006, 6.391], [0.539, 3.223, 8.186], [4.599, 8.04, 8.19], [5.929, 2.563, 11.496], [9.26, 4.451, 10.559], [6.407, 6.785, 12.698], [5.016, 5.669, 6.141], [3.93, 6.607, 8.616], [7.404, 9.935, 10.988], [1.222, 7.398, 9.425], [2.544, 4.948, 12.011], [9.648, 1.973, 6.457], [4.716, 5.544, 7.718], [1.156, 0.755, 10.734], [10.43, 6.488, 9.174], [6.643, 5.344, 6.057], [5.637, 10.237, 8.98], [2.336, 6.854, 8.374], [2.965, 3.714, 7.6], [6.07, 1.26, 8.611], [7.274, 3.318, 11.942], [5.334, 7.887, 12.219], [10.417, 3.417, 6.667], [4.815, 8.59, 6.661], [8.598, 9.669, 12.088], [9.85, 0.458, 8.7], [9.858, 9.549, 11.088], [5.427, 9.256, 13.069], [2.45, 2.358, 12.44], [1.736, 7.181, 10.946], [3.967, 4.629, 5.394], [7.546, 1.38, 7.964], [0.984, 8.976, 9.266], [4.594, 0.147, 13.02], [3.644, 0.997, 6.876], [3.87, 9.921, 6.446], [9.304, 4.615, 6.437], [4.661, 3.565, 11.581], [1.226, 3.705, 5.685], [9.022, 5.825, 9.709], [8.753, 4.009, 12.069], [8.76, 9.914, 6.618], [3.258, 1.998, 5.629], [0.187, 10.228, 9.9], [3.325, 10.439, 11.987], [6.031, 2.168, 9.927], [8.62, 5.423, 12.908], [8.743, 0.32, 13.184], [2.073, 2.758, 8.552], [0.922, 1.903, 19.449], [3.224, 9.155, 23.784], [4.878, 9.11, 20.426], [8.175, 5.302, 21.237], [1.472, 8.041, 24.07], [9.043, 2.422, 18.416], [6.518, 0.214, 19.98], [6.634, 8.094, 20.009], [3.233, 1.942, 16.808], [0.377, 0.656, 16.399], [4.876, 2.663, 21.952], [3.22, 4.641, 20.216], [3.086, 1.181, 21.404], [3.076, 6.453, 21.42], [9.346, 6.202, 16.297], [10.223, 0.128, 25.173], [8.471, 4.225, 25.599], [4.97, 4.225, 25.606], [10.238, 7.271, 20.045], [8.474, 1.419, 25.548], [1.475, 9.479, 25.597], [4.875, 7.755, 21.962], [8.295, 2.183, 15.504], [1.497, 7.863, 21.966], [10.222, 9.155, 23.784], [8.471, 9.477, 25.599], [4.972, 6.668, 25.549], [3.224, 5.375, 25.175], [10.219, 1.378, 23.588], [3.224, 0.124, 25.176], [1.469, 6.669, 25.542], [6.031, 1.576, 17.23], [1.468, 1.421, 25.545], [10.328, 1.741, 21.388], [10.02, 6.058, 21.586], [1.301, 0.111, 21.599], [6.723, 0.126, 25.175], [3.225, 3.905, 23.784], [8.471, 2.79, 24.073], [8.73, 7.881, 21.986], [6.718, 3.906, 23.785], [3.224, 1.378, 23.593], [4.973, 9.476, 25.602], [4.204, 0.732, 18.008], [6.717, 6.629, 23.593], [4.796, 0.073, 21.814], [6.72, 9.157, 23.783], [10.27, 5.02, 18.649], [10.222, 6.627, 23.589], [8.471, 8.041, 24.073], [6.721, 5.374, 25.177], [0.046, 9.057, 20.968], [5.127, 4.488, 18.329], [7.258, 9.417, 18.631], [1.368, 5.371, 21.379], [10.328, 0.665, 18.295], [1.475, 4.227, 25.599], [3.224, 6.628, 23.591], [4.976, 1.419, 25.551], [8.286, 0.376, 17.587], [8.474, 6.666, 25.543], [2.272, 0.772, 15.524], [8.447, 4.225, 19.474], [10.223, 3.903, 23.784], [4.972, 8.038, 24.074], [1.474, 2.789, 24.071], [10.223, 5.375, 25.172], [1.652, 2.629, 21.932], [6.505, 1.538, 21.48], [3.393, 7.657, 19.814], [4.971, 2.788, 24.076], [6.721, 1.38, 23.591], [7.397, 3.814, 17.506], [8.888, 8.335, 17.94], [6.663, 3.122, 20.056], [9.399, 0.16, 20.361], [2.896, 9.916, 16.993], [9.937, 1.547, 14.054], [2.291, 8.578, 18.355], [5.354, 5.332, 20.991], [5.385, 9.448, 18.055], [1.402, 2.742, 15.155], [7.679, 2.154, 17.081], [10.019, 3.708, 20.718], [3.359, 10.332, 19.655], [4.057, 2.239, 19.627], [0.755, 9.514, 19.07], [3.943, 0.491, 14.445], [3.835, 4.297, 15.493], [1.452, 5.465, 15.45], [0.88, 7.205, 17.669], [8.102, 6.056, 18.685], [4.908, 3.958, 19.878], [1.18, 0.502, 13.557], [2.249, 4.097, 15.994], [6.851, 6.778, 21.5], [9.673, 6.687, 17.854], [2.116, 4.185, 17.735], [1.301, 3.961, 19.705], [8.377, 2.201, 21.983]]}, "structure_after_r2SCAN": {"cell_angstrom": [10.5, 10.5, 31.0], "elements": "O Si O Si O O O Si O O Si Si O O Si Si O Si O Si O O O O O O Si O O Si Si O Si O O O O O O O O O Si O Si Si Si Si O O O O O O O O Si Si O O O O Si Si O O Si O O O O Si O O Hf O Hf O O O O O O O Hf Hf O Hf O O O O O O O O O O O Hf O Hf O O O Hf Hf O Hf O Hf O O O O Hf O O O O O Hf Hf Hf O Hf O Hf O O O O O Hf Hf O Hf Hf Hf O Hf O Hf O O O O O O Sc Sc O O O Tc O O O O O O O O O Tc O Tc Sc Tc O Sc O", "tags": "1001101011100111000101100011100111001000000110010111100010001011001111101211211111111112221221112222222121112221222121212221111122212112222111221111111111111111111111111111", "positions_angstrom": [[5.633, 1.311, 12.402], [8.084, 5.656, 6.822], [2.458, 1.23, 8.018], [2.017, 0.858, 12.01], [4.015, 6.1, 10.147], [4.621, 7.228, 5.727], [2.525, 3.176, 10.018], [8.967, 0.831, 7.406], [3.879, 7.25, 12.477], [5.622, 8.174, 10.634], [3.094, 3.54, 11.476], [7.81, 8.662, 7.023], [7.625, 8.585, 8.656], [8.249, 6.819, 10.722], [3.037, 6.377, 11.423], [6.582, 9.167, 9.786], [8.011, 5.58, 8.45], [2.859, 3.557, 5.989], [8.404, 7.239, 6.495], [8.007, 6.791, 12.332], [5.014, 1.647, 7.464], [8.579, 8.212, 12.848], [9.779, 3.021, 12.745], [6.356, 9.006, 6.391], [0.539, 3.223, 8.186], [4.599, 8.04, 8.19], [5.951, 2.595, 11.464], [9.273, 4.454, 10.521], [6.431, 6.81, 12.714], [5.016, 5.669, 6.141], [3.93, 6.607, 8.616], [7.417, 9.902, 10.972], [1.223, 7.398, 9.42], [2.554, 4.957, 12.02], [9.648, 1.973, 6.457], [4.716, 5.544, 7.718], [1.201, 0.801, 10.616], [10.43, 6.488, 9.174], [6.643, 5.344, 6.057], [5.637, 10.237, 8.98], [2.336, 6.854, 8.374], [2.965, 3.714, 7.6], [6.07, 1.26, 8.611], [7.293, 3.338, 11.924], [5.342, 7.888, 12.212], [10.417, 3.417, 6.667], [4.815, 8.59, 6.661], [8.607, 9.648, 12.061], [9.85, 0.458, 8.7], [9.906, 9.621, 11.114], [5.421, 9.268, 13.058], [2.516, 2.357, 12.398], [1.737, 7.19, 10.945], [3.967, 4.629, 5.394], [7.546, 1.38, 7.964], [0.984, 8.976, 9.266], [4.618, 0.17, 12.931], [3.644, 0.997, 6.876], [3.87, 9.921, 6.446], [9.304, 4.615, 6.437], [4.695, 3.606, 11.58], [1.226, 3.705, 5.685], [9.024, 5.832, 9.691], [8.772, 4.017, 12.019], [8.76, 9.914, 6.618], [3.258, 1.998, 5.629], [0.2, 10.24, 9.87], [3.363, 10.454, 11.884], [6.031, 2.192, 9.907], [8.64, 5.414, 12.887], [8.667, 0.285, 13.176], [2.073, 2.758, 8.552], [0.742, 2.096, 18.999], [3.097, 9.324, 23.333], [4.746, 9.265, 19.975], [8.013, 5.487, 20.731], [1.344, 8.21, 23.619], [8.872, 2.576, 17.986], [6.306, 0.442, 19.413], [6.557, 8.345, 19.59], [3.149, 2.168, 16.536], [0.21, 0.897, 15.977], [4.809, 2.854, 21.497], [3.146, 4.727, 19.958], [2.941, 1.323, 20.978], [2.876, 6.681, 21.001], [9.23, 6.459, 15.791], [10.095, 0.297, 24.722], [8.344, 4.394, 25.148], [4.843, 4.394, 25.155], [10.07, 7.424, 19.616], [8.346, 1.588, 25.097], [1.347, 9.648, 25.145], [4.759, 7.885, 21.498], [8.089, 2.32, 15.085], [1.375, 8.05, 21.509], [10.094, 9.324, 23.332], [8.344, 9.646, 25.148], [4.844, 6.837, 25.098], [3.096, 5.544, 24.724], [10.092, 1.547, 23.137], [3.097, 0.293, 24.724], [1.342, 6.838, 25.09], [5.866, 1.679, 16.738], [1.341, 1.59, 25.094], [10.185, 1.942, 20.929], [9.859, 6.194, 21.133], [1.136, 0.29, 21.15], [6.595, 0.295, 24.724], [3.097, 4.074, 23.333], [8.343, 2.959, 23.622], [8.587, 8.053, 21.547], [6.591, 4.075, 23.334], [3.096, 1.547, 23.142], [4.845, 9.645, 25.151], [4.08, 0.905, 17.657], [6.589, 6.798, 23.142], [4.701, 0.234, 21.372], [6.592, 9.326, 23.332], [10.107, 5.161, 18.097], [10.094, 6.796, 23.137], [8.343, 8.21, 23.621], [6.593, 5.543, 24.726], [-0.133, 9.231, 20.518], [4.932, 4.607, 17.933], [7.047, 9.572, 18.096], [1.215, 5.586, 20.82], [10.165, 0.825, 17.868], [1.348, 4.396, 25.147], [3.096, 6.797, 23.14], [4.848, 1.588, 25.1], [8.146, 0.535, 17.137], [8.346, 6.835, 25.092], [2.208, 0.996, 15.212], [8.324, 4.429, 18.952], [10.096, 4.072, 23.332], [4.845, 8.207, 23.623], [1.346, 2.958, 23.62], [10.096, 5.544, 24.721], [1.527, 2.806, 21.469], [6.39, 1.679, 21.014], [3.271, 7.791, 19.379], [4.844, 2.957, 23.624], [6.593, 1.549, 23.14], [7.234, 3.978, 17.025], [8.737, 8.519, 17.483], [6.527, 3.234, 19.557], [9.23, 0.345, 19.942], [2.7, 10.144, 16.668], [9.881, 1.526, 13.942], [2.158, 8.747, 17.943], [5.4, 5.458, 20.48], [5.143, 9.521, 17.651], [1.346, 2.981, 14.888], [7.491, 2.307, 16.663], [9.884, 3.94, 20.262], [3.183, 10.464, 19.283], [3.913, 2.387, 19.246], [0.585, 9.681, 18.638], [3.942, 0.571, 14.336], [3.82, 4.443, 15.106], [1.474, 5.715, 15.019], [0.736, 7.404, 17.256], [7.943, 6.234, 18.178], [4.807, 4.106, 19.511], [1.166, 0.533, 13.383], [2.229, 4.35, 15.618], [6.764, 7.01, 21.058], [9.532, 6.877, 17.367], [2.1, 4.503, 17.375], [1.183, 4.148, 19.232], [8.242, 2.388, 21.525]]}, "run_times": ["melt and quench of 2 cells with the learned potential PET-MAD, 64 runs (172 atoms): 2,296 to 7,483 s each on 4 vCPUs (AMD EPYC, Intel Xeon).", "r²SCAN relaxation, 128 runs (172 atoms): 174 to 1,281 s each on 16 vCPUs (AMD EPYC, Intel Xeon).", "HSE06 single point, 4 runs (172 atoms): 741 to 2,002 s each on 16 vCPUs (AMD EPYC, Intel Xeon)."]}